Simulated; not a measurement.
{"formula": "Hf3O3N2", "space_group": "Cm", "property": "large polarons", "method": {"name": "r²SCAN, by Fröhlich's model and Feynman's solution of it, from the band masses, the Born charges and the vibrations at Γ", "program": "dft", "known_error": "In our tests on six simple semiconductors and halides, the electrons' coupling lay within 20% of the value that follows from measurements in five (listed by Devreese, arXiv:cond-mat/0004497) and was half of it in CuCl (whose measured phonon we took from memory), and holes, edges of d or f bands and compounds of Pb, Bi or Po weren't tested."}, "notes": ["Spin–orbit coupling is left out. Where an edge is made of the levels of Hf, other than s levels, it can change that carrier's mass severalfold, and the other values change with the mass.", "Masses are in electron masses, at the polar phonons' energy from each band edge, and α is the Fröhlich coupling. The model leaves out short-range forces, which can trap a carrier whatever its α.", "Here k is in the reciprocal vectors of the cell that is given.", "The remaining notes are on the crystal's structure and ground state.", "The gap in r²SCAN is typically 20 to 30% too narrow, by our tests."], "caution": "The crystal's structure or ground state is in some doubt; see the notes after the results.", "structure": {"cell": {"a": 10.568, "b": 3.988, "c": 10.609, "beta": 90.64}, "sites": [["Hf", "2a", 0, 0, 0], ["Hf", "2a", 0.0063, 0, 0.3844], ["Hf", "2a", 0.055, 0, 0.6908], ["Hf", "2a", 0.6798, 0, 0.1912], ["Hf", "2a", 0.7188, 0, 0.4992], ["Hf", "2a", 0.7263, 0, 0.8844], ["O", "2a", 0.1095, 0, 0.1823], ["O", "2a", 0.5532, 0, 0.0202], ["O", "2a", 0.6149, 0, 0.6883], ["O", "2a", 0.8179, 0, 0.3276], ["O", "2a", 0.9054, 0, 0.8198], ["O", "2a", 0.9073, 0, 0.5551], ["N", "2a", 0.1588, 0, 0.8652], ["N", "2a", 0.1623, 0, 0.5205], ["N", "2a", 0.5637, 0, 0.3606], ["N", "2a", 0.8168, 0, 0.0552]], "relaxed_in": "r²SCAN", "starting_structure": "a calculated one from the Alexandria database"}, "values": {"electron_frohlich_coupling": 2.25, "electron_polaron_binding_meV": 187, "electron_polaron_mass_m_e": 2.4, "hole_frohlich_coupling": 2.58, "hole_polaron_binding_meV": 217, "hole_polaron_mass_m_e": 3.4, "mean_longitudinal_polar_phonon_meV": 82}, "ground_state": {"method": "r²SCAN", "program": "dft", "energy_above_hull_meV_per_atom": 58, "magnetic_order": "none"}, "notes_on_the_results": {"notes": ["ε∞ is 5.02 and ε₀ is 16.5, and 1/ε∞ − 1/ε₀, as a mean over directions, is 0.137. The longitudinal polar modes that screen most lie between 55 and 104 meV.", "Electrons, at the zone-boundary point k = (1, 0, −0.5): the conductivity mass is 1.3, and α uses ⟨√m⟩² = 1.5. Summed over the polar modes, α is 2.25, and with a mean phonon of 81 meV the length √(ħ/2mω) is 5.6 Å. That is only a few atomic spacings, so the model's values are rough, and the carrier may well trap itself and hop. The polaron is bound by 187 meV, and its mass is 2.4. With the band's anisotropy, the coupling adds to the polaron's mass, to first order, as α = 2.96 would in a round band. By direction and band, the masses run from about 0.54 to 7.1 or more, so one mass stands for them only roughly. The band is no ellipsoid, and by a rough estimate its warping could change the polaron's mass by a tenth to a fifth.", "Holes, at a point near k = (0.76, 0.23, −0.18): the conductivity mass is 1.5, and α uses ⟨√m⟩² = 2.0. Summed over the polar modes, α is 2.58, and with a mean phonon of 81 meV the length √(ħ/2mω) is 4.8 Å. The polaron is bound by 217 meV, and its mass is 3.4. With the band's anisotropy, the coupling adds to the polaron's mass, to first order, as α = 3.74 would in a round band. By direction and band, the masses run from about 0.61 to 57 or more, so one mass stands for them only roughly. So heavy a carrier, with so short a length, may really be a small polaron, which this model doesn't describe. Many carriers would lie further from the edge than the band was followed, so the conductivity mass and the polaron's mass are rough. Another valley at Γ, 0.09 eV further from the gap, is left out.", "Each band within 0.12 eV of an edge is calculated out to 0.4 Å⁻¹ from it, and interpolated smoothly between the calculated directions. The conductivity mass is from the carriers' mean squared speed in those bands, by Boltzmann's weights. Their kT is set to two fifths of the phonons' energy, so that a parabolic band's current would be carried at that energy.", "For the coupling and the range of masses, a band is taken as a parabola in each direction, which understates α and the polaron's mass where it flattens further out. Where it doesn't reach the phonons' energy, the parabola is fitted where it comes nearest to that, and is rough. In the coupling, a split-off band counts by its Boltzmann factor at 300 K, or is left out if it's over 0.04 eV away and flat in some direction. A polaron's mass is the conductivity mass times the factor that Feynman's whole solution gives for the ellipsoid that best fits its band.", "The remaining notes are on the crystal's structure and ground state.", "The crystal lies 58 meV per atom above another structure of this formula, one from our own calculations in space group Cmc2_1."]}, "run_times": {"this_property": ["r²SCAN DFPT Γ-point phonons, permittivity and Born charges with their ground state (16 atoms, 48 k-points, further k-points of its own for the field's response): 94 s on 16 vCPUs (Intel Xeon).", "r²SCAN single point with band energies, 2 runs (16 atoms, 48 k-points): 31 s (bands at 105 k-points) and 36 s (bands at 393 k-points) on 16 vCPUs.", "r²SCAN single point with band energies, 4 runs (16 atoms, 48 k-points): from 24 s (bands at 1 k-point) to 44 s (bands at 5 k-points) on 4 vCPUs (Intel Xeon), summing to 2.0 min.", "r²SCAN single point with band energies (16 atoms, 48 k-points, bands at 393 k-points): 5.4 min on 4 vCPUs (Intel Xeon).", "Together these used 72 vCPU-minutes."]}}